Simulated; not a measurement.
{"formula": "Na2NiF5", "space_group": "C2/c", "property": "band gap", "method": {"name": "HSE06, without phonons or spin–orbit coupling", "program": "dft", "known_error": "In our tests on 44 magnetic insulators of 3d metals, HSE06 missed the measured gap, mostly an edge of absorption, by 0.7 eV on average, and was usually too wide."}, "notes": ["Excitations within a partly filled d shell can absorb light far below this gap.", "Coordinates of k are in the reciprocal axes of the conventional cell.", "The remaining notes are on the crystal's structure and ground state.", "r²SCAN+U can choose the wrong magnetic order, or give one to a crystal that really has none."], "structure": {"cell": {"a": 11.472, "b": 5.203, "c": 7.484, "beta": 115.88}, "sites": [["Na", "8f", 0.1391, 0.4914, 0.2717], ["Ni", "4a", 0, 0, 0], ["F", "4e", 0, 0.157, 0.25], ["F", "8f", 0.0724, 0.2961, 0.9692], ["F", "8f", 0.1592, 0.1367, 0.6376]], "relaxed_in": "r²SCAN+U (U = 2.4 eV on Ni)", "starting_structure": "a calculated one from the Alexandria database"}, "values": {"band_gap_eV": 3.75, "gap_type": "indirect, but nearly direct", "valence_top_at": "zone-boundary point k = (1, 0, −0.5)", "conduction_bottom_at": "zone-boundary point k = (0.5, 0.5, 0)", "least_direct_gap_eV": 3.77, "least_direct_gap_at": "zone-boundary point k = (0.5, 0.5, −0.5)", "sizes_of_the_largest_moments_within_atomic_spheres_μB": {"Ni": 0.86}}, "ground_state": {"method": "r²SCAN+U", "program": "dft", "energy_above_hull_meV_per_atom": 9, "band_gap_eV": 1.88, "magnetic_order": "antiferromagnetic"}, "notes_on_the_results": {"notes": ["The remaining notes are on the crystal's structure and ground state.", "The crystal lies 9 meV per atom above another structure of this formula, one built by analogy with a form of Na₂MnF₅, in space group P2_1/c."]}, "run_times": {"this_property": ["HSE06 single point with band energies (16 atoms, 36 k-points, bands at 3 k-points, spin-polarised): 64 s on 16 vCPUs (Intel Xeon)."]}}